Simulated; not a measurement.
{"formula": "Rb2LiCrO4", "space_group": "Fddd", "property": "Bader charges", "method": {"name": "r²SCAN+U (U = 1 eV on Cr), with Bader's analysis of the density", "program": "our DFT code", "known_error": "In our tests on over 100 crystals, our DFT code's and VASP's mean charges of an element differed by 0.01 e in the median, and by about 0.3 e at most, in perchlorates, where our DFT code's match a calculation with all the electrons."}, "notes": ["A Bader charge is not an oxidation state: in a salt it's usually smaller, and in an alloy it also counts how the atoms share the space.", "Our own script averages the atoms' charges, and gives any maximum of the density on a bond between two like atoms of a non-metal or metalloid to those atoms.", "The remaining notes are on the crystal's structure and ground state.", "r²SCAN+U can choose the wrong magnetic order, or give one to a crystal that really has none."], "caution": "The crystal's structure or ground state is in some doubt; see the notes after the results.", "structure": {"origin_choice": 2, "cell": {"a": 4.825, "b": 11.683, "c": 20.021}, "sites": [["Rb", "16g", 0.125, 0.125, 0.2981], ["Li", "8a", 0.125, 0.125, 0.125], ["Cr", "8b", 0.125, 0.125, 0.625], ["O", "32h", 0.0965, 0.2913, 0.8302]], "relaxed_in": "r²SCAN+U (U = 1 eV on Cr)", "starting_structure": "a calculated one from the Alexandria database"}, "values": {"mean_charges_e": {"Rb": 0.88, "Li": 0.87, "Cr": 2.02, "O": -1.16}, "mean_basin_volumes_Å3": {"Rb": 26.9, "Li": 2.8, "Cr": 7.8, "O": 19.1}}, "ground_state": {"method": "r²SCAN+U", "program": "our DFT code", "energy_above_hull_meV_per_atom": 78, "magnetic_order": "antiferromagnetic", "kind_of_order_is_decided_in_this_method": false}, "notes_on_the_results": {"notes": ["The remaining notes are on the crystal's structure and ground state.", "The magnetic order is undecided, since the lowest states are too close to rank with confidence.", "The gap depends on the order: in r²SCAN+U and on the same k-points, another state, with a net moment of 1.0 μB per formula unit, has a gap that is 0.26 eV narrower.", "In our tests on oxides of tetravalent or pentavalent Cr, so narrow a gap in r²SCAN with a U was typically a quarter of HSE06's. So it may be several times too narrow, though the only one that we could set against measurement was too wide."]}, "run_times": {"this_property": ["Our DFT code, r²SCAN+U single point with Bader charges (32 atoms, 80 k-points, spin-polarised): 2.0 min on 16 vCPUs (Intel Xeon)."]}}